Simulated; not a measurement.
{"formula": "Sc5Sn2Bi2", "space_group": "Cmce", "property": "magnetic ground state among collinear orders", "method": {"name": "r²SCAN", "program": "dft", "known_error": "On metals with no moment on V to Ni or in an f shell in our tests, it told rightly whether a magnet has a net moment or is an antiferromagnet in 4 of 7, gave moments to 7 of 18 that have no magnetic order, and made weak magnets' moments several times too large. Its competing phases and elements may have used any of our builds. Put on one zero, their energies agreed within 0.13 meV per atom in nine of ten, but about one magnetic run in fifty ended in another state."}, "notes": ["The moments are spins alone, and a site's is that within a sphere whose radius is about 0.4 of its atom's shortest bond.", "A label such as Sc1 counts that element's sites, in the structure's order.", "The values with spin–orbit coupling rest on a further run, with no atom moved and the spins started along c. All the others leave it out.", "The polarisation is averaged over about 0.1 eV."], "caution": "Some of these results are doubtful; see the notes after them.", "values": {"magnetic_order": "ferromagnetic", "kind_of_order_is_decided_in_this_method": true, "net_moment_μB_per_formula_unit": 1.09, "magnetisation_T": 0.057, "site_moments_μB": {"Sc1": 0.12, "Sc2": 0.15}, "spin_polarisation_at_fermi_level_percent": 69, "with_spin_orbit": {"sizes_of_spin_moments_μB": {"Sc": 0.15}, "net_spin_moment_μB_per_formula_unit": 1.15}, "without_it_on_the_same_k_points": {"sizes_of_spin_moments_μB": {"Sc": 0.15}, "net_spin_moment_μB_per_formula_unit": 1.14}, "list_of_orders": [{"order": "parallel spins", "energy_meV_per_magnetic_atom": 0}, {"order": "no moments", "energy_meV_per_magnetic_atom": 4.4}]}, "structure": {"cell": {"a": 14.697, "b": 7.789, "c": 7.796}, "sites": [["Sc", "4a", 0, 0, 0], ["Sc", "16g", 0.1306, 0.1608, 0.3382], ["Sn", "8f", 0, 0.141, 0.6397], ["Bi", "8d", 0.2041, 0, 0]], "relaxed_in": "r²SCAN", "starting_structure": "a calculated one from the Alexandria database"}, "ground_state": {"method": "r²SCAN", "program": "dft", "energy_above_hull_meV_per_atom": 1}, "notes_on_the_results": {"notes": ["By their coarse meshes of k-points, the list's energies can be several meV off.", "DFT often gives a metal weak moments that the real one lacks, so this one's may not be real.", "This is the lowest state found from eight collinear starts. The list's distances and energies, per Sc, are from rougher runs with fewer k-points, on the structure relaxed from parallel spins. With the two compared states relaxed and with the full k-points, the best other state lies 4.5 meV per Sc higher."]}}